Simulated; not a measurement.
{"material": "amorphous Hf₀.₉La₀.₁O₁.₉₅ on 4H-SiC", "family": "amorphous insulators on GaN and silicon carbide", "design": {"channel": "4H-SiC", "host": "Hf", "guest": "La", "share": 0.1, "nitrogen": 0}, "what": "one periodic stack of amorphous Hf₀.₉La₀.₁O₁.₉₅ and 4H-SiC(0001), with two interfaces", "formula": "Hf32La4C120H24O82Si120", "method": "Quenched from the melt with the learned potential PET-MAD, and partly relaxed in r²SCAN with the channel's inner planes held. The barriers use this stack's line-up, HSE06 edges for the channel, and dielectric-dependent PBE0 edges for the vibrating glass. The channel is two mirrored halves, whose backs are capped with hydrogen and face each other across a gap.", "check_against_measurements": {"summary": "Barriers for holes were compared with 18 photoemission values from three groups, mostly of simple oxides on GaN. A change of insulator within one group's values was 0.63 eV off, against 1.03 eV for predicting no change, but among the metal oxides alone it was hardly better than predicting no change. Barriers for electrons failed the same check (1.6 eV off, no better than no change), and oxynitrides, the interface's own dipole and the other properties are unchecked.", "properties": {"barrier for holes": {"bar": "missed, with an error in a change of 0.63 eV, where 0.5 was allowed and predicting no change gives 1.03", "least_change_taken_as_resolved": "0.65 eV"}}, "failed": {"barrier for electrons": "an error in a change of 1.63 eV, against a bar of 0.50 and 1.60 for predicting no change"}}, "known_limit": "Against 12 measured cases on GaN and SiC, ten of this method's conduction edges were within about 0.8 eV, as often high as low. MgO's was about 3 eV too low, and that of an oxide of Al and Ti 1.5 eV too high. So a change in the barrier for electrons between insulators was no better than predicting none.", "caveats": ["By our own rule, a cell is partly crystallised if its cations' strongest Bragg peak is over half a perfect crystal's. Glassy ones have 0.15 to 0.4 of it, and some lie between.", "The hybrid's gaps of these glasses can miss those of real films by about 2 eV either way. Silica's is 9.9 eV against a measured 8.9 (Afanas'ev and Stesmans, 2000), and MgO's barriers on GaN are 2.3 eV for holes and 0.1 for electrons, against a measured 1.2 and 2.8 (Supardan and colleagues, 2019)."], "against_photoemission": "This very pair wasn't compared. In the check's HfO₂ on 4H-SiC, the insulator's conduction edge over the channel's valence edge is 0.23 eV above one group's measured value, and the barrier for holes is 0.57 eV above one group's measured value. This design may miss by another amount.", "quench_ps": 13.8, "partly_crystallised": false, "strongest_bragg_peak_of_the_cations": 0.278, "barriers_ev": {"electrons": 0.822, "holes": 2.118}, "r2scan_gap_at_one_k_point_ev": 3.093, "largest_force_left_ev_angstrom": 0.368, "structure_from_learned_potential": {"lattice_angstrom": [[9.228, 5.328, 0.0], [-9.228, 5.328, 0.0], [0.0, 0.0, 46.088]], "sites_fractional": [["Si", 0.0054, 0.5023, 0.5947], ["Si", 0.165, 0.8349, 0.5933], ["Si", 0.0001, 0.0006, 0.5946], ["Si", 0.1681, 0.3319, 0.5958], ["Si", 0.3342, 0.6716, 0.5952], ["Si", 0.3373, 0.1685, 0.5941], ["Si", 0.5006, 0.5015, 0.595], ["Si", 0.6678, 0.8372, 0.5942], ["Si", 0.4988, 0.0012, 0.5955], ["Si", 0.6738, 0.3397, 0.5937], ["Si", 0.8351, 0.67, 0.596], ["Si", 0.8345, 0.1684, 0.5953], ["C", 0.1689, 0.669, 0.5805], ["C", 0.3343, 0.0018, 0.5807], ["C", 0.1691, 0.1679, 0.5814], ["C", 0.3334, 0.502, 0.5823], ["C", 0.5005, 0.8358, 0.5813], ["C", 0.5028, 0.3364, 0.5811], ["C", 0.6676, 0.6681, 0.5816], ["C", 0.8347, 0.0019, 0.581], ["C", 0.6666, 0.168, 0.5815], ["C", 0.8397, 0.5061, 0.5813], ["C", 0.9979, 0.834, 0.5808], ["C", 0.0031, 0.3342, 0.5815], ["Si", 0.167, 0.6668, 0.5399], ["Si", 0.3338, 0.0005, 0.5399], ["Si", 0.1669, 0.167, 0.5402], ["Si", 0.333, 0.5003, 0.5405], ["Si", 0.4998, 0.8337, 0.5402], ["Si", 0.5004, 0.3339, 0.54], ["Si", 0.667, 0.6668, 0.5403], ["Si", 0.8335, 0.0003, 0.5401], ["Si", 0.6663, 0.1665, 0.5403], ["Si", 0.8348, 0.5016, 0.5402], ["Si", 0.9989, 0.833, 0.54], ["Si", 0.0006, 0.3333, 0.5404], ["C", 0.1667, 0.5, 0.5264], ["C", 0.3333, 0.8333, 0.5264], ["C", 0.1667, 1.0, 0.5264], ["C", 0.3333, 0.3333, 0.5264], ["C", 0.5, 0.6667, 0.5264], ["C", 0.5, 0.1667, 0.5264], ["C", 0.6667, 0.5, 0.5264], ["C", 0.8333, 0.8333, 0.5264], ["C", 0.6667, 1.0, 0.5264], ["C", 0.8333, 0.3333, 0.5264], ["C", 0.0, 0.6667, 0.5264], ["C", 0.0, 0.1667, 0.5264], ["Si", 0.1667, 0.5, 0.4853], ["Si", 0.3333, 0.8333, 0.4853], ["Si", 0.1667, 1.0, 0.4853], ["Si", 0.3333, 0.3333, 0.4853], ["Si", 0.5, 0.6667, 0.4853], ["Si", 0.5, 0.1667, 0.4853], ["Si", 0.6667, 0.5, 0.4853], ["Si", 0.8333, 0.8333, 0.4853], ["Si", 0.6667, 1.0, 0.4853], ["Si", 0.8333, 0.3333, 0.4853], ["Si", 0.0, 0.6667, 0.4853], ["Si", 0.0, 0.1667, 0.4853], ["C", 0.1667, 0.6667, 0.4717], ["C", 0.3333, 0.0, 0.4717], ["C", 0.1667, 0.1667, 0.4717], ["C", 0.3333, 0.5, 0.4717], ["C", 0.5, 0.8333, 0.4717], ["C", 0.5, 0.3333, 0.4717], ["C", 0.6667, 0.6667, 0.4717], ["C", 0.8333, 0.0, 0.4717], ["C", 0.6667, 0.1667, 0.4717], ["C", 0.8333, 0.5, 0.4717], ["C", 0.0, 0.8333, 0.4717], ["C", 0.0, 0.3333, 0.4717], ["Si", 0.1667, 0.6667, 0.4307], ["Si", 0.3333, 0.0, 0.4307], ["Si", 0.1667, 0.1667, 0.4307], ["Si", 0.3333, 0.5, 0.4307], ["Si", 0.5, 0.8333, 0.4307], ["Si", 0.5, 0.3333, 0.4307], ["Si", 0.6667, 0.6667, 0.4307], ["Si", 0.8333, 0.0, 0.4307], ["Si", 0.6667, 0.1667, 0.4307], ["Si", 0.8333, 0.5, 0.4307], ["Si", 0.0, 0.8333, 0.4307], ["Si", 0.0, 0.3333, 0.4307], ["C", 1.0, 0.5, 0.4172], ["C", 0.1667, 0.8333, 0.4172], ["C", 0.0, 0.0, 0.4172], ["C", 0.1667, 0.3333, 0.4172], ["C", 0.3333, 0.6667, 0.4172], ["C", 0.3333, 0.1667, 0.4172], ["C", 0.5, 0.5, 0.4172], ["C", 0.6667, 0.8333, 0.4172], ["C", 0.5, 1.0, 0.4172], ["C", 0.6667, 0.3333, 0.4172], ["C", 0.8333, 0.6667, 0.4172], ["C", 0.8333, 0.1667, 0.4172], ["Si", 1.0, 0.5, 0.3761], ["Si", 0.1667, 0.8333, 0.3761], ["Si", 0.0, 0.0, 0.3761], ["Si", 0.1667, 0.3333, 0.3761], ["Si", 0.3333, 0.6667, 0.3761], ["Si", 0.3333, 0.1667, 0.3761], ["Si", 0.5, 0.5, 0.3761], ["Si", 0.6667, 0.8333, 0.3761], ["Si", 0.5, 1.0, 0.3761], ["Si", 0.6667, 0.3333, 0.3761], ["Si", 0.8333, 0.6667, 0.3761], ["Si", 0.8333, 0.1667, 0.3761], ["C", 0.1667, 0.6667, 0.3624], ["C", 0.3333, 0.0, 0.3624], ["C", 0.1667, 0.1667, 0.3624], ["C", 0.3333, 0.5, 0.3624], ["C", 0.5, 0.8333, 0.3624], ["C", 0.5, 0.3333, 0.3624], ["C", 0.6667, 0.6667, 0.3624], ["C", 0.8333, 0.0, 0.3624], ["C", 0.6667, 0.1667, 0.3624], ["C", 0.8333, 0.5, 0.3624], ["C", 0.0, 0.8333, 0.3624], ["C", 0.0, 0.3333, 0.3624], ["H", 0.1667, 0.6667, 0.3392], ["H", 0.3333, 0.0, 0.3392], ["H", 0.1667, 0.1667, 0.3392], ["H", 0.3333, 0.5, 0.3392], ["H", 0.5, 0.8333, 0.3392], ["H", 0.5, 0.3333, 0.3392], ["H", 0.6667, 0.6667, 0.3392], ["H", 0.8333, 0.0, 0.3392], ["H", 0.6667, 0.1667, 0.3392], ["H", 0.8333, 0.5, 0.3392], ["H", 0.0, 0.8333, 0.3392], ["H", 0.0, 0.3333, 0.3392], ["Si", 0.9991, 0.5033, 0.9987], ["Si", 0.1659, 0.8399, 0.9988], ["Si", 0.9998, 0.0036, 0.0005], ["Si", 0.1706, 0.3408, 0.9996], ["Si", 0.3315, 0.6681, 0.9995], ["Si", 0.3323, 0.1686, 0.0004], ["Si", 0.5056, 0.504, 0.0011], ["Si", 0.6631, 0.837, 0.002], ["Si", 0.4962, 0.9988, 0.0009], ["Si", 0.6655, 0.3274, 0.9996], ["Si", 0.8328, 0.6756, 0.999], ["Si", 0.8372, 0.1703, 0.0024], ["C", 0.1648, 0.6705, 0.0126], ["C", 0.3322, 0.0029, 0.0137], ["C", 0.1664, 0.1708, 0.0133], ["C", 0.3367, 0.5038, 0.0138], ["C", 0.4957, 0.8333, 0.0143], ["C", 0.5011, 0.3331, 0.0135], ["C", 0.6678, 0.6714, 0.0143], ["C", 0.8342, 0.002, 0.0147], ["C", 0.6664, 0.165, 0.0146], ["C", 0.8308, 0.5027, 0.0115], ["C", 0.9998, 0.8369, 0.0137], ["C", 0.0036, 0.3396, 0.0136], ["Si", 0.1661, 0.6674, 0.054], ["Si", 0.3329, 0.0003, 0.0546], ["Si", 0.1666, 0.1675, 0.0545], ["Si", 0.3339, 0.5008, 0.0546], ["Si", 0.4988, 0.833, 0.0549], ["Si", 0.5002, 0.3329, 0.0546], ["Si", 0.667, 0.6674, 0.0549], ["Si", 0.8337, 0.0002, 0.0552], ["Si", 0.6663, 0.1664, 0.055], ["Si", 0.833, 0.5007, 0.0538], ["Si", 0.9999, 0.8336, 0.0545], ["Si", 0.0012, 0.3351, 0.0546], ["C", 0.1667, 0.5, 0.0682], ["C", 0.3333, 0.8333, 0.0682], ["C", 0.1667, 1.0, 0.0682], ["C", 0.3333, 0.3333, 0.0682], ["C", 0.5, 0.6667, 0.0682], ["C", 0.5, 0.1667, 0.0682], ["C", 0.6667, 0.5, 0.0682], ["C", 0.8333, 0.8333, 0.0682], ["C", 0.6667, 1.0, 0.0682], ["C", 0.8333, 0.3333, 0.0682], ["C", 0.0, 0.6667, 0.0682], ["C", 0.0, 0.1667, 0.0682], ["Si", 0.1667, 0.5, 0.1093], ["Si", 0.3333, 0.8333, 0.1093], ["Si", 0.1667, 1.0, 0.1093], ["Si", 0.3333, 0.3333, 0.1093], ["Si", 0.5, 0.6667, 0.1093], ["Si", 0.5, 0.1667, 0.1093], ["Si", 0.6667, 0.5, 0.1093], ["Si", 0.8333, 0.8333, 0.1093], ["Si", 0.6667, 1.0, 0.1093], ["Si", 0.8333, 0.3333, 0.1093], ["Si", 0.0, 0.6667, 0.1093], ["Si", 0.0, 0.1667, 0.1093], ["C", 0.1667, 0.6667, 0.1229], ["C", 0.3333, 0.0, 0.1229], ["C", 0.1667, 0.1667, 0.1229], ["C", 0.3333, 0.5, 0.1229], ["C", 0.5, 0.8333, 0.1229], ["C", 0.5, 0.3333, 0.1229], ["C", 0.6667, 0.6667, 0.1229], ["C", 0.8333, 0.0, 0.1229], ["C", 0.6667, 0.1667, 0.1229], ["C", 0.8333, 0.5, 0.1229], ["C", 0.0, 0.8333, 0.1229], ["C", 0.0, 0.3333, 0.1229], ["Si", 0.1667, 0.6667, 0.1639], ["Si", 0.3333, 0.0, 0.1639], ["Si", 0.1667, 0.1667, 0.1639], ["Si", 0.3333, 0.5, 0.1639], ["Si", 0.5, 0.8333, 0.1639], ["Si", 0.5, 0.3333, 0.1639], ["Si", 0.6667, 0.6667, 0.1639], ["Si", 0.8333, 0.0, 0.1639], ["Si", 0.6667, 0.1667, 0.1639], ["Si", 0.8333, 0.5, 0.1639], ["Si", 0.0, 0.8333, 0.1639], ["Si", 0.0, 0.3333, 0.1639], ["C", 1.0, 0.5, 0.1774], ["C", 0.1667, 0.8333, 0.1774], ["C", 0.0, 0.0, 0.1774], ["C", 0.1667, 0.3333, 0.1774], ["C", 0.3333, 0.6667, 0.1774], ["C", 0.3333, 0.1667, 0.1774], ["C", 0.5, 0.5, 0.1774], ["C", 0.6667, 0.8333, 0.1774], ["C", 0.5, 1.0, 0.1774], ["C", 0.6667, 0.3333, 0.1774], ["C", 0.8333, 0.6667, 0.1774], ["C", 0.8333, 0.1667, 0.1774], ["Si", 1.0, 0.5, 0.2185], ["Si", 0.1667, 0.8333, 0.2185], ["Si", 0.0, 0.0, 0.2185], ["Si", 0.1667, 0.3333, 0.2185], ["Si", 0.3333, 0.6667, 0.2185], ["Si", 0.3333, 0.1667, 0.2185], ["Si", 0.5, 0.5, 0.2185], ["Si", 0.6667, 0.8333, 0.2185], ["Si", 0.5, 1.0, 0.2185], ["Si", 0.6667, 0.3333, 0.2185], ["Si", 0.8333, 0.6667, 0.2185], ["Si", 0.8333, 0.1667, 0.2185], ["C", 0.1667, 0.6667, 0.2322], ["C", 0.3333, 0.0, 0.2322], ["C", 0.1667, 0.1667, 0.2322], ["C", 0.3333, 0.5, 0.2322], ["C", 0.5, 0.8333, 0.2322], ["C", 0.5, 0.3333, 0.2322], ["C", 0.6667, 0.6667, 0.2322], ["C", 0.8333, 0.0, 0.2322], ["C", 0.6667, 0.1667, 0.2322], ["C", 0.8333, 0.5, 0.2322], ["C", 0.0, 0.8333, 0.2322], ["C", 0.0, 0.3333, 0.2322], ["H", 0.1667, 0.6667, 0.2554], ["H", 0.3333, 0.0, 0.2554], ["H", 0.1667, 0.1667, 0.2554], ["H", 0.3333, 0.5, 0.2554], ["H", 0.5, 0.8333, 0.2554], ["H", 0.5, 0.3333, 0.2554], ["H", 0.6667, 0.6667, 0.2554], ["H", 0.8333, 0.0, 0.2554], ["H", 0.6667, 0.1667, 0.2554], ["H", 0.8333, 0.5, 0.2554], ["H", 0.0, 0.8333, 0.2554], ["H", 0.0, 0.3333, 0.2554], ["O", 0.317, 0.6592, 0.9644], ["Hf", 0.8112, 0.8682, 0.9389], ["O", 0.2559, 0.817, 0.7425], ["O", 0.2843, 0.2183, 0.8592], ["O", 0.5044, 0.5042, 0.6312], ["O", 0.8716, 0.4653, 0.8294], ["O", 0.6571, 0.7905, 0.6879], ["O", 0.6633, 0.8485, 0.9669], ["O", 0.0704, 0.8624, 0.8561], ["O", 0.3778, 0.5239, 0.8588], ["O", 0.199, 0.3106, 0.7346], ["O", 0.3008, 0.3634, 0.7886], ["Hf", 0.1999, 0.3408, 0.8785], ["Hf", 0.6728, 0.1187, 0.9434], ["O", 0.5076, 0.3567, 0.91], ["O", 0.2048, 0.7085, 0.8476], ["O", 0.673, 0.7754, 0.8606], ["O", 0.9755, 0.8866, 0.9111], ["Hf", 0.3027, 0.8547, 0.6583], ["Hf", 0.7296, 0.5431, 0.7445], ["O", 0.0912, 0.0037, 0.7433], ["Hf", 0.7613, 0.0548, 0.7665], ["O", 0.7167, 0.2399, 0.9076], ["Hf", 0.0356, 0.6799, 0.8247], ["O", 0.495, 0.9981, 0.9655], ["O", 0.3306, 0.526, 0.6908], ["Hf", 0.0119, 0.2877, 0.7159], ["Hf", 0.5675, 0.21, 0.76], ["Hf", 0.6593, 0.6736, 0.6544], ["O", 0.2092, 0.9718, 0.6803], ["O", 0.0514, 0.1637, 0.6868], ["O", 0.7253, 0.8573, 0.7714], ["Hf", 0.3817, 0.4002, 0.7132], ["O", 0.4567, 0.0314, 0.8611], ["O", 0.3253, 0.6764, 0.6316], ["O", 0.0476, 0.4676, 0.7373], ["O", 0.4507, 0.0785, 0.7976], ["O", 0.6885, 0.6974, 0.9121], ["O", 0.804, 0.1982, 0.8468], ["Hf", 0.0537, 0.6323, 0.7564], ["O", 0.8283, 0.697, 0.9636], ["O", 0.8369, 0.5814, 0.8842], ["O", 0.0128, 0.1406, 0.872], ["O", 0.8278, 0.6739, 0.6327], ["Hf", 0.1594, 0.1262, 0.6582], ["O", 0.5472, 0.9937, 0.754], ["O", 0.6876, 0.3592, 0.6287], ["O", 0.5491, 0.5558, 0.7349], ["O", 0.0441, 0.3669, 0.9021], ["O", 0.5617, 0.5856, 0.8139], ["Hf", 0.8644, 0.1897, 0.8876], ["Hf", 0.6003, 0.1182, 0.829], ["O", 0.8417, 0.1731, 0.9671], ["Hf", 0.5094, 0.6686, 0.8886], ["O", 0.3517, 0.2631, 0.6823], ["O", 0.4839, 0.9879, 0.6312], ["Hf", 0.0877, 0.0472, 0.8409], ["Hf", 0.1525, 0.1758, 0.7712], ["O", 0.8329, 0.6928, 0.8302], ["O", 0.308, 0.0165, 0.9045], ["O", 0.6447, 0.5016, 0.6801], ["La", 0.8954, 0.5322, 0.6729], ["Hf", 0.3587, 0.3571, 0.9398], ["O", 0.1756, 0.3287, 0.6325], ["Hf", 0.6919, 0.4839, 0.8172], ["Hf", 0.9531, 0.3391, 0.8125], ["O", 0.1888, 0.3597, 0.9639], ["Hf", 0.2878, 0.832, 0.8824], ["Hf", 0.3386, 0.5191, 0.8133], ["O", 0.1622, 0.6652, 0.6769], ["Hf", 0.2341, 0.9807, 0.7234], ["La", 0.759, 0.4954, 0.9288], ["O", 0.6661, 0.3008, 0.9641], ["O", 0.4519, 0.8091, 0.8949], ["O", 0.8655, 0.5982, 0.7796], ["O", 0.925, 0.6489, 0.724], ["O", 0.0201, 0.504, 0.6302], ["O", 0.6136, 0.2091, 0.6795], ["O", 0.5184, 0.497, 0.9659], ["O", 0.3813, 0.6888, 0.7877], ["O", 0.9749, 0.1945, 0.7809], ["Hf", 0.1646, 0.5379, 0.9356], ["O", 0.1662, 0.8672, 0.964], ["O", 0.8301, 0.1649, 0.6299], ["La", 0.6951, 0.0475, 0.6675], ["O", 0.1289, 0.3703, 0.8361], ["O", 0.7023, 0.3578, 0.7321], ["O", 0.176, 0.0749, 0.8037], ["O", 0.5826, 0.3055, 0.8441], ["O", 0.3843, 0.1704, 0.7394], ["O", 0.9909, 0.3773, 0.6801], ["La", 0.4891, 0.7589, 0.7208], ["Hf", 0.8545, 0.7604, 0.8745], ["O", 0.452, 0.8964, 0.6895], ["O", 0.1616, 0.8357, 0.6281], ["O", 0.346, 0.1756, 0.6302], ["O", 0.5926, 0.9341, 0.8132], ["O", 0.5974, 0.3899, 0.7799], ["O", 0.7414, 0.219, 0.7898], ["O", 0.9995, 0.501, 0.9627], ["O", 0.1622, 0.7997, 0.7921], ["O", 0.0764, 0.5314, 0.795], ["O", 0.2056, 0.2027, 0.9145], ["Hf", 0.1633, 0.0049, 0.9345], ["O", 0.0092, 0.0051, 0.6299], ["Hf", 0.3743, 0.8699, 0.7837], ["Hf", 0.1805, 0.5011, 0.6574], ["Hf", 0.6973, 0.8104, 0.815], ["O", 0.3197, 0.1727, 0.9642], ["O", 0.7734, 0.0225, 0.917], ["O", 0.8177, 0.1215, 0.7263], ["O", 0.9964, 0.0018, 0.9642], ["Hf", 0.4405, 0.2042, 0.8786], ["O", 0.1616, 0.686, 0.9116], ["Hf", 0.5333, 0.3036, 0.6585], ["O", 0.6643, 0.8346, 0.6299], ["O", 0.8897, 0.9676, 0.826], ["O", 0.3282, 0.4985, 0.9134]]}, "structure_after_r2scan": {"lattice_angstrom": [[9.228, 5.328, 0.0], [-9.228, 5.328, 0.0], [0.0, 0.0, 46.088]], "sites_fractional": [["Si", 0.0049, 0.5014, 0.5959], ["Si", 0.1655, 0.8358, 0.5935], ["Si", 0.9989, 0.9993, 0.5945], ["Si", 0.1663, 0.3311, 0.5934], ["Si", 0.3338, 0.6705, 0.5938], ["Si", 0.3337, 0.1678, 0.5938], ["Si", 0.496, 0.5019, 0.5935], ["Si", 0.6683, 0.8344, 0.595], ["Si", 0.5001, 0.0043, 0.5956], ["Si", 0.6703, 0.3382, 0.5931], ["Si", 0.8318, 0.6662, 0.5963], ["Si", 0.8326, 0.1662, 0.5955], ["C", 0.1672, 0.669, 0.5809], ["C", 0.3343, 0.002, 0.5807], ["C", 0.1667, 0.1654, 0.5806], ["C", 0.3312, 0.5021, 0.5803], ["C", 0.5019, 0.8374, 0.582], ["C", 0.4999, 0.3356, 0.5809], ["C", 0.6666, 0.6669, 0.5812], ["C", 0.8333, 0.0003, 0.5812], ["C", 0.6664, 0.1682, 0.5813], ["C", 0.8386, 0.504, 0.5818], ["C", 0.9969, 0.8318, 0.5813], ["C", 0.9995, 0.3331, 0.5814], ["Si", 0.1663, 0.6665, 0.54], ["Si", 0.3339, 0.0004, 0.5399], ["Si", 0.1665, 0.1661, 0.5398], ["Si", 0.3328, 0.5006, 0.5397], ["Si", 0.5005, 0.8343, 0.5404], ["Si", 0.4996, 0.3335, 0.5399], ["Si", 0.6672, 0.6669, 0.5402], ["Si", 0.8333, 0.9999, 0.5403], ["Si", 0.6664, 0.1664, 0.5402], ["Si", 0.8351, 0.5014, 0.5404], ["Si", 0.9986, 0.8324, 0.5402], ["Si", 0.9995, 0.3332, 0.5404], ["C", 0.1667, 0.5, 0.5264], ["C", 0.3333, 0.8333, 0.5264], ["C", 0.1667, 1.0, 0.5264], ["C", 0.3333, 0.3333, 0.5264], ["C", 0.5, 0.6667, 0.5264], ["C", 0.5, 0.1667, 0.5264], ["C", 0.6667, 0.5, 0.5264], ["C", 0.8333, 0.8333, 0.5264], ["C", 0.6667, 1.0, 0.5264], ["C", 0.8333, 0.3333, 0.5264], ["C", 0.0, 0.6667, 0.5264], ["C", 0.0, 0.1667, 0.5264], ["Si", 0.1667, 0.5, 0.4853], ["Si", 0.3333, 0.8333, 0.4853], ["Si", 0.1667, 1.0, 0.4853], ["Si", 0.3333, 0.3333, 0.4853], ["Si", 0.5, 0.6667, 0.4853], ["Si", 0.5, 0.1667, 0.4853], ["Si", 0.6667, 0.5, 0.4853], ["Si", 0.8333, 0.8333, 0.4853], ["Si", 0.6667, 1.0, 0.4853], ["Si", 0.8333, 0.3333, 0.4853], ["Si", 0.0, 0.6667, 0.4853], ["Si", 0.0, 0.1667, 0.4853], ["C", 0.1667, 0.6667, 0.4717], ["C", 0.3333, 0.0, 0.4717], ["C", 0.1667, 0.1667, 0.4717], ["C", 0.3333, 0.5, 0.4717], ["C", 0.5, 0.8333, 0.4717], ["C", 0.5, 0.3333, 0.4717], ["C", 0.6667, 0.6667, 0.4717], ["C", 0.8333, 0.0, 0.4717], ["C", 0.6667, 0.1667, 0.4717], ["C", 0.8333, 0.5, 0.4717], ["C", 0.0, 0.8333, 0.4717], ["C", 0.0, 0.3333, 0.4717], ["Si", 0.1667, 0.6667, 0.4307], ["Si", 0.3333, 0.0, 0.4307], ["Si", 0.1667, 0.1667, 0.4307], ["Si", 0.3333, 0.5, 0.4307], ["Si", 0.5, 0.8333, 0.4307], ["Si", 0.5, 0.3333, 0.4307], ["Si", 0.6667, 0.6667, 0.4307], ["Si", 0.8333, 0.0, 0.4307], ["Si", 0.6667, 0.1667, 0.4307], ["Si", 0.8333, 0.5, 0.4307], ["Si", 0.0, 0.8333, 0.4307], ["Si", 0.0, 0.3333, 0.4307], ["C", 1.0, 0.5, 0.4172], ["C", 0.1667, 0.8333, 0.4172], ["C", 0.0, 0.0, 0.4172], ["C", 0.1667, 0.3333, 0.4172], ["C", 0.3333, 0.6667, 0.4172], ["C", 0.3333, 0.1667, 0.4172], ["C", 0.5, 0.5, 0.4172], ["C", 0.6667, 0.8333, 0.4172], ["C", 0.5, 1.0, 0.4172], ["C", 0.6667, 0.3333, 0.4172], ["C", 0.8333, 0.6667, 0.4172], ["C", 0.8333, 0.1667, 0.4172], ["Si", 1.0, 0.5, 0.3761], ["Si", 0.1667, 0.8333, 0.3761], ["Si", 0.0, 0.0, 0.3761], ["Si", 0.1667, 0.3333, 0.3761], ["Si", 0.3333, 0.6667, 0.3761], ["Si", 0.3333, 0.1667, 0.3761], ["Si", 0.5, 0.5, 0.3761], ["Si", 0.6667, 0.8333, 0.3761], ["Si", 0.5, 1.0, 0.3761], ["Si", 0.6667, 0.3333, 0.3761], ["Si", 0.8333, 0.6667, 0.3761], ["Si", 0.8333, 0.1667, 0.3761], ["C", 0.1667, 0.6667, 0.3624], ["C", 0.3333, 0.0, 0.3624], ["C", 0.1667, 0.1667, 0.3624], ["C", 0.3333, 0.5, 0.3624], ["C", 0.5, 0.8333, 0.3624], ["C", 0.5, 0.3333, 0.3624], ["C", 0.6667, 0.6667, 0.3624], ["C", 0.8333, 0.0, 0.3624], ["C", 0.6667, 0.1667, 0.3624], ["C", 0.8333, 0.5, 0.3624], ["C", 0.0, 0.8333, 0.3624], ["C", 0.0, 0.3333, 0.3624], ["H", 0.1667, 0.6667, 0.3392], ["H", 0.3333, 0.0, 0.3392], ["H", 0.1667, 0.1667, 0.3392], ["H", 0.3333, 0.5, 0.3392], ["H", 0.5, 0.8333, 0.3392], ["H", 0.5, 0.3333, 0.3392], ["H", 0.6667, 0.6667, 0.3392], ["H", 0.8333, 0.0, 0.3392], ["H", 0.6667, 0.1667, 0.3392], ["H", 0.8333, 0.5, 0.3392], ["H", 0.0, 0.8333, 0.3392], ["H", 0.0, 0.3333, 0.3392], ["Si", 0.9978, 0.4995, 0.9987], ["Si", 0.1642, 0.8348, 0.9991], ["Si", 0.9978, 0.9992, 0.0004], ["Si", 0.1685, 0.3367, 0.9997], ["Si", 0.3302, 0.6649, 0.9991], ["Si", 0.33, 0.1636, 0.0007], ["Si", 0.5037, 0.5005, 0.0008], ["Si", 0.6619, 0.8344, 0.0018], ["Si", 0.4947, 0.9958, 0.0008], ["Si", 0.6644, 0.3247, 0.9992], ["Si", 0.8311, 0.6705, 0.999], ["Si", 0.8362, 0.1674, 0.002], ["C", 0.1637, 0.6668, 0.0125], ["C", 0.3307, 0.999, 0.0138], ["C", 0.1644, 0.167, 0.0132], ["C", 0.3354, 0.5009, 0.0135], ["C", 0.4944, 0.8305, 0.0141], ["C", 0.4996, 0.3299, 0.0132], ["C", 0.6662, 0.6683, 0.014], ["C", 0.8331, 0.9994, 0.0144], ["C", 0.6654, 0.1626, 0.0143], ["C", 0.8299, 0.4994, 0.0114], ["C", 0.9982, 0.833, 0.0135], ["C", 0.002, 0.3363, 0.0136], ["Si", 0.1659, 0.6667, 0.054], ["Si", 0.3327, 0.9996, 0.0547], ["Si", 0.166, 0.1667, 0.0545], ["Si", 0.3338, 0.5004, 0.0544], ["Si", 0.4984, 0.8323, 0.0548], ["Si", 0.5, 0.3323, 0.0544], ["Si", 0.6667, 0.6669, 0.0548], ["Si", 0.8336, 0.9997, 0.0551], ["Si", 0.6661, 0.1659, 0.0549], ["Si", 0.8327, 0.5, 0.0538], ["Si", 0.9995, 0.833, 0.0544], ["Si", 0.0009, 0.3344, 0.0546], ["C", 0.1667, 0.5, 0.0682], ["C", 0.3333, 0.8333, 0.0682], ["C", 0.1667, 1.0, 0.0682], ["C", 0.3333, 0.3333, 0.0682], ["C", 0.5, 0.6667, 0.0682], ["C", 0.5, 0.1667, 0.0682], ["C", 0.6667, 0.5, 0.0682], ["C", 0.8333, 0.8333, 0.0682], ["C", 0.6667, 1.0, 0.0682], ["C", 0.8333, 0.3333, 0.0682], ["C", 0.0, 0.6667, 0.0682], ["C", 0.0, 0.1667, 0.0682], ["Si", 0.1667, 0.5, 0.1093], ["Si", 0.3333, 0.8333, 0.1093], ["Si", 0.1667, 1.0, 0.1093], ["Si", 0.3333, 0.3333, 0.1093], ["Si", 0.5, 0.6667, 0.1093], ["Si", 0.5, 0.1667, 0.1093], ["Si", 0.6667, 0.5, 0.1093], ["Si", 0.8333, 0.8333, 0.1093], ["Si", 0.6667, 1.0, 0.1093], ["Si", 0.8333, 0.3333, 0.1093], ["Si", 0.0, 0.6667, 0.1093], ["Si", 0.0, 0.1667, 0.1093], ["C", 0.1667, 0.6667, 0.1229], ["C", 0.3333, 0.0, 0.1229], ["C", 0.1667, 0.1667, 0.1229], ["C", 0.3333, 0.5, 0.1229], ["C", 0.5, 0.8333, 0.1229], ["C", 0.5, 0.3333, 0.1229], ["C", 0.6667, 0.6667, 0.1229], ["C", 0.8333, 0.0, 0.1229], ["C", 0.6667, 0.1667, 0.1229], ["C", 0.8333, 0.5, 0.1229], ["C", 0.0, 0.8333, 0.1229], ["C", 0.0, 0.3333, 0.1229], ["Si", 0.1667, 0.6667, 0.1639], ["Si", 0.3333, 0.0, 0.1639], ["Si", 0.1667, 0.1667, 0.1639], ["Si", 0.3333, 0.5, 0.1639], ["Si", 0.5, 0.8333, 0.1639], ["Si", 0.5, 0.3333, 0.1639], ["Si", 0.6667, 0.6667, 0.1639], ["Si", 0.8333, 0.0, 0.1639], ["Si", 0.6667, 0.1667, 0.1639], ["Si", 0.8333, 0.5, 0.1639], ["Si", 0.0, 0.8333, 0.1639], ["Si", 0.0, 0.3333, 0.1639], ["C", 1.0, 0.5, 0.1774], ["C", 0.1667, 0.8333, 0.1774], ["C", 0.0, 0.0, 0.1774], ["C", 0.1667, 0.3333, 0.1774], ["C", 0.3333, 0.6667, 0.1774], ["C", 0.3333, 0.1667, 0.1774], ["C", 0.5, 0.5, 0.1774], ["C", 0.6667, 0.8333, 0.1774], ["C", 0.5, 1.0, 0.1774], ["C", 0.6667, 0.3333, 0.1774], ["C", 0.8333, 0.6667, 0.1774], ["C", 0.8333, 0.1667, 0.1774], ["Si", 1.0, 0.5, 0.2185], ["Si", 0.1667, 0.8333, 0.2185], ["Si", 0.0, 0.0, 0.2185], ["Si", 0.1667, 0.3333, 0.2185], ["Si", 0.3333, 0.6667, 0.2185], ["Si", 0.3333, 0.1667, 0.2185], ["Si", 0.5, 0.5, 0.2185], ["Si", 0.6667, 0.8333, 0.2185], ["Si", 0.5, 1.0, 0.2185], ["Si", 0.6667, 0.3333, 0.2185], ["Si", 0.8333, 0.6667, 0.2185], ["Si", 0.8333, 0.1667, 0.2185], ["C", 0.1667, 0.6667, 0.2322], ["C", 0.3333, 0.0, 0.2322], ["C", 0.1667, 0.1667, 0.2322], ["C", 0.3333, 0.5, 0.2322], ["C", 0.5, 0.8333, 0.2322], ["C", 0.5, 0.3333, 0.2322], ["C", 0.6667, 0.6667, 0.2322], ["C", 0.8333, 0.0, 0.2322], ["C", 0.6667, 0.1667, 0.2322], ["C", 0.8333, 0.5, 0.2322], ["C", 0.0, 0.8333, 0.2322], ["C", 0.0, 0.3333, 0.2322], ["H", 0.1667, 0.6667, 0.2554], ["H", 0.3333, 0.0, 0.2554], ["H", 0.1667, 0.1667, 0.2554], ["H", 0.3333, 0.5, 0.2554], ["H", 0.5, 0.8333, 0.2554], ["H", 0.5, 0.3333, 0.2554], ["H", 0.6667, 0.6667, 0.2554], ["H", 0.8333, 0.0, 0.2554], ["H", 0.6667, 0.1667, 0.2554], ["H", 0.8333, 0.5, 0.2554], ["H", 0.0, 0.8333, 0.2554], ["H", 0.0, 0.3333, 0.2554], ["O", 0.3154, 0.6541, 0.9638], ["Hf", 0.8074, 0.8548, 0.9393], ["O", 0.296, 0.8113, 0.7412], ["O", 0.2915, 0.2001, 0.8609], ["O", 0.4862, 0.5113, 0.629], ["O", 0.8893, 0.4594, 0.8286], ["O", 0.6151, 0.758, 0.6864], ["O", 0.6628, 0.8475, 0.9665], ["O", 0.0777, 0.8397, 0.8576], ["O", 0.3838, 0.5043, 0.859], ["O", 0.2426, 0.2884, 0.7358], ["O", 0.3255, 0.3259, 0.7926], ["Hf", 0.2035, 0.3273, 0.8791], ["Hf", 0.6707, 0.1081, 0.9435], ["O", 0.5033, 0.3393, 0.9116], ["O", 0.1948, 0.6767, 0.8468], ["O", 0.6606, 0.751, 0.8607], ["O", 0.9702, 0.8702, 0.9104], ["Hf", 0.3097, 0.8371, 0.6568], ["Hf", 0.7685, 0.5344, 0.7498], ["O", 0.1587, 0.9952, 0.743], ["Hf", 0.799, 0.0511, 0.7632], ["O", 0.7089, 0.2246, 0.9069], ["Hf", 0.0439, 0.6764, 0.8206], ["O", 0.4925, 0.9944, 0.9653], ["O", 0.321, 0.4566, 0.6891], ["Hf", 0.0755, 0.2897, 0.7141], ["Hf", 0.6037, 0.2048, 0.7643], ["Hf", 0.6418, 0.6462, 0.6541], ["O", 0.1818, 0.9079, 0.6817], ["O", 0.0802, 0.1464, 0.685], ["O", 0.7673, 0.8624, 0.7752], ["Hf", 0.4267, 0.3638, 0.7123], ["O", 0.4463, 0.0016, 0.8615], ["O", 0.3273, 0.6755, 0.6301], ["O", 0.1354, 0.4903, 0.7331], ["O", 0.4724, 0.0644, 0.7981], ["O", 0.6849, 0.6857, 0.9126], ["O", 0.8081, 0.1834, 0.8479], ["Hf", 0.0959, 0.6292, 0.7541], ["O", 0.8245, 0.6865, 0.9633], ["O", 0.7768, 0.5477, 0.8765], ["O", 0.0184, 0.1345, 0.8725], ["O", 0.815, 0.6587, 0.6327], ["Hf", 0.1593, 0.0624, 0.6593], ["O", 0.5835, 0.993, 0.7539], ["O", 0.6734, 0.3497, 0.6282], ["O", 0.5831, 0.5226, 0.7348], ["O", 0.046, 0.3581, 0.902], ["O", 0.572, 0.5655, 0.8155], ["Hf", 0.8687, 0.1794, 0.8886], ["Hf", 0.6011, 0.0877, 0.832], ["O", 0.8414, 0.1695, 0.9666], ["Hf", 0.5021, 0.6505, 0.8896], ["O", 0.3586, 0.1789, 0.6869], ["O", 0.4909, 0.0069, 0.6323], ["Hf", 0.0974, 0.0292, 0.8441], ["Hf", 0.1783, 0.1482, 0.7719], ["O", 0.8433, 0.6852, 0.8279], ["O", 0.2995, 0.9942, 0.9051], ["O", 0.5968, 0.4419, 0.6774], ["La", 0.8743, 0.4729, 0.6759], ["Hf", 0.353, 0.3434, 0.941], ["O", 0.1752, 0.3304, 0.6286], ["Hf", 0.6991, 0.4666, 0.8282], ["Hf", 0.9663, 0.325, 0.8125], ["O", 0.1847, 0.3517, 0.9639], ["Hf", 0.2667, 0.804, 0.8809], ["Hf", 0.3518, 0.4923, 0.8128], ["O", 0.2334, 0.6596, 0.6812], ["Hf", 0.3044, 0.9908, 0.7184], ["La", 0.7512, 0.4855, 0.9278], ["O", 0.6659, 0.2985, 0.9635], ["O", 0.4318, 0.7811, 0.8943], ["O", 0.9303, 0.6291, 0.7788], ["O", 0.9436, 0.6148, 0.7226], ["O", 0.0253, 0.5054, 0.6317], ["O", 0.6844, 0.2296, 0.6791], ["O", 0.5145, 0.4911, 0.9654], ["O", 0.3988, 0.6586, 0.7849], ["O", 0.005, 0.1777, 0.7811], ["Hf", 0.1614, 0.5282, 0.936], ["O", 0.1623, 0.8545, 0.964], ["O", 0.8234, 0.1564, 0.6304], ["La", 0.7244, 0.0328, 0.6699], ["O", 0.1414, 0.3527, 0.8352], ["O", 0.7481, 0.3501, 0.737], ["O", 0.1529, 0.0228, 0.8054], ["O", 0.5859, 0.2717, 0.8479], ["O", 0.4444, 0.1881, 0.7387], ["O", 0.0149, 0.365, 0.68], ["La", 0.4124, 0.6936, 0.7149], ["Hf", 0.8476, 0.7538, 0.873], ["O", 0.4467, 0.9366, 0.6906], ["O", 0.1713, 0.8476, 0.6288], ["O", 0.3376, 0.168, 0.6303], ["O", 0.5824, 0.8978, 0.8163], ["O", 0.6566, 0.3887, 0.787], ["O", 0.7672, 0.1901, 0.791], ["O", 0.9981, 0.4946, 0.9626], ["O", 0.2062, 0.7802, 0.7917], ["O", 0.0802, 0.4975, 0.7897], ["O", 0.2032, 0.1882, 0.915], ["Hf", 0.1581, 0.9906, 0.935], ["O", 0.0063, 0.9982, 0.6298], ["Hf", 0.4146, 0.854, 0.7835], ["Hf", 0.1929, 0.4817, 0.6555], ["Hf", 0.7063, 0.789, 0.8158], ["O", 0.3149, 0.1608, 0.9645], ["O", 0.7715, 0.0105, 0.917], ["O", 0.8745, 0.1275, 0.7244], ["O", 0.9933, 0.9925, 0.9639], ["Hf", 0.4419, 0.1791, 0.8817], ["O", 0.1391, 0.6635, 0.9108], ["Hf", 0.5313, 0.2401, 0.6583], ["O", 0.6686, 0.8248, 0.6308], ["O", 0.8862, 0.9304, 0.8371], ["O", 0.325, 0.484, 0.9138]]}, "definitions": "The barrier for holes is the channel's valence edge less the insulator's, and that for electrons is the insulator's conduction edge less the channel's. By our own rule, the glass's valence edge passes over one filled level for every 20 anions, which in oxides usually puts it 0.2 to 0.7 eV under the highest, and with nitrogen can put it further. Its conduction edge passes over up to as many empty levels that are spread over fewer than ten atoms.", "run_times": ["r²SCAN and HSE06 on the channel's crystal (8 atoms): 8 s on 16 vCPUs (Intel Xeon).", "melt, quench and vibrations of the glass with PET-MAD, 6 runs (106 atoms): 1,339 to 1,938 s each on 4 vCPUs (AMD EPYC).", "r²SCAN relaxation of the glass in the DFT code, 6 runs (106 atoms): 173 to 441 s each on 16 vCPUs (AMD EPYC, Intel Xeon).", "levels of the glass in the DFT code, once with HSE06 and twice with dielectric-dependent PBE0, 6 runs (106 atoms): 516 to 2,639 s each on 16 vCPUs (AMD EPYC, Intel Xeon).", "melt and quench of the insulator on the channel with PET-MAD, 10 runs (286 atoms): 1,060 to 1,628 s each on 16 vCPUs (AMD EPYC, Intel Xeon).", "r²SCAN relaxation of the stack in the DFT code, 10 runs (382 atoms): 290 to 804 s each on 16 vCPUs (AMD EPYC, Intel Xeon)."]}